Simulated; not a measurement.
{"formula": "Li3BS3", "space_group": "Pnma", "property": "infrared spectrum", "method": {"name": "r²SCAN, from the harmonic vibrations at Γ and the Born charges", "program": "our DFT code", "known_error": "In our tests of r²SCAN on 200 measured infrared and Raman lines of 41 crystals, half of the frequencies were within 1.6% and nine in ten within 7%, soft ones worst, but no intensity was compared with a measurement."}, "notes": ["By symmetry, the optical modes are 12Ag + 9B1g + 12B2g + 9B3g, seen in Raman spectra alone; 11B1u + 8B2u + 11B3u, seen in infrared spectra alone; and 9Au, seen in neither.", "Only a few kinds of bond are examined in naming a mode's motion, so it may also stretch others.", "The lines are at their harmonic, transverse frequencies. Stability away from Γ wasn't calculated. Intensities are areas, averaged over directions and for a mole of the formula as it's written. A relative one has the largest as 100, and is null where symmetry forbids the line. Brackets give the direction of the field that is absorbed. Only the main shares of the kinetic energy are given.", "The remaining notes are on the crystal's structure and ground state.", "The gap in r²SCAN is typically 20 to 30% too narrow, by our tests."], "caution": "Some of these results are doubtful; see the notes after them.", "structure": {"cell": {"a": 8.117, "b": 10.099, "c": 6.164}, "sites": [["Li", "4c", 0.0045, 0.25, 0.0479], ["Li", "8d", 0.17, 0.5095, 0.6039], ["B", "4c", 0.3809, 0.25, 0.8824], ["S", "4c", 0.2976, 0.25, 0.1584], ["S", "8d", 0.078, 0.5939, 0.2417]], "relaxed_in": "r²SCAN", "starting_structure": "a measured one from the Crystallography Open Database"}, "values": {"infrared_active_lines": 30, "strongest_line_cm-1": 822, "its_intensity_km_per_mol": 612, "total_intensity_km_per_mol": 3170, "highest_polar_longitudinal_frequency_cm-1": 864, "lines": [{"frequency_cm-1": 55, "symmetry": "B2u (∥ b)", "relative_intensity": 0, "raman_active": false, "kinetic_energy": "S 81%, Li 19%", "motion": "turns BS₃ groups"}, {"frequency_cm-1": 70, "symmetry": "B3u (∥ a)", "relative_intensity": 0, "raman_active": false, "kinetic_energy": "S 81%", "motion": "shifts BS₃ groups"}, {"frequency_cm-1": 74, "symmetry": "Ag", "relative_intensity": null, "raman_active": true, "kinetic_energy": "S 77%", "motion": "shifts BS₃ groups"}, {"frequency_cm-1": 76, "symmetry": "B3g", "relative_intensity": null, "raman_active": true, "kinetic_energy": "S 76%, Li 16%", "motion": "shifts BS₃ groups"}, {"frequency_cm-1": 80, "symmetry": "B1g", "relative_intensity": null, "raman_active": true, "kinetic_energy": "S 72%, Li 28%", "motion": "turns BS₃ groups"}, {"frequency_cm-1": 86, "symmetry": "Au", "relative_intensity": null, "raman_active": false, "kinetic_energy": "S 72%, Li 28%", "motion": "turns BS₃ groups"}, {"frequency_cm-1": 90, "symmetry": "Au", "relative_intensity": null, "raman_active": false, "kinetic_energy": "S 78%", "motion": "shifts BS₃ groups"}, {"frequency_cm-1": 91, "symmetry": "B2g", "relative_intensity": null, "raman_active": true, "kinetic_energy": "S 82%", "motion": "shifts BS₃ groups"}, {"frequency_cm-1": 104, "symmetry": "Ag", "relative_intensity": null, "raman_active": true, "kinetic_energy": "S 80%, Li 17%", "motion": "turns BS₃ groups"}, {"frequency_cm-1": 118, "symmetry": "Ag", "relative_intensity": null, "raman_active": true, "kinetic_energy": "S 78%", "motion": "shifts BS₃ groups"}, {"frequency_cm-1": 125, "symmetry": "B3u (∥ a)", "relative_intensity": 0, "raman_active": false, "kinetic_energy": "S 84%, Li 16%", "motion": "turns BS₃ groups"}, {"frequency_cm-1": 129, "symmetry": "B1g", "relative_intensity": null, "raman_active": true, "kinetic_energy": "S 75%, Li 18%", "motion": "shifts BS₃ groups"}, {"frequency_cm-1": 133, "symmetry": "B2u (∥ b)", "relative_intensity": 0, "raman_active": false, "kinetic_energy": "S 85%", "motion": "turns BS₃ groups"}, {"frequency_cm-1": 133, "symmetry": "B3g", "relative_intensity": null, "raman_active": true, "kinetic_energy": "S 82%, Li 18%", "motion": "turns BS₃ groups"}, {"frequency_cm-1": 145, "symmetry": "B1g", "relative_intensity": null, "raman_active": true, "kinetic_energy": "S 84%, Li 16%", "motion": "turns BS₃ groups"}, {"frequency_cm-1": 154, "symmetry": "B1u (∥ c)", "relative_intensity": 2, "raman_active": false, "kinetic_energy": "S 79%", "motion": "shifts BS₃ groups"}, {"frequency_cm-1": 158, "symmetry": "B2g", "relative_intensity": null, "raman_active": true, "kinetic_energy": "S 82%", "motion": "shifts BS₃ groups"}, {"frequency_cm-1": 167, "symmetry": "B1u (∥ c)", "relative_intensity": 0, "raman_active": false, "kinetic_energy": "S 91%", "motion": "turns BS₃ groups"}, {"frequency_cm-1": 167, "symmetry": "Au", "relative_intensity": null, "raman_active": false, "kinetic_energy": "S 83%, Li 16%", "motion": "turns BS₃ groups"}, {"frequency_cm-1": 170, "symmetry": "B2g", "relative_intensity": null, "raman_active": true, "kinetic_energy": "S 92%", "motion": "turns BS₃ groups"}, {"frequency_cm-1": 176, "symmetry": "B3g", "relative_intensity": null, "raman_active": true, "kinetic_energy": "S 90%", "motion": "turns BS₃ groups"}, {"frequency_cm-1": 213, "symmetry": "B1u (∥ c)", "relative_intensity": 20, "raman_active": false, "kinetic_energy": "Li 73%, S 21%"}, {"frequency_cm-1": 217, "symmetry": "Ag", "relative_intensity": null, "raman_active": true, "kinetic_energy": "Li 84%"}, {"frequency_cm-1": 218, "symmetry": "Au", "relative_intensity": null, "raman_active": false, "kinetic_energy": "Li 67%, S 29%"}, {"frequency_cm-1": 222, "symmetry": "B1g", "relative_intensity": null, "raman_active": true, "kinetic_energy": "Li 46%, S 46%"}, {"frequency_cm-1": 231, "symmetry": "B2u (∥ b)", "relative_intensity": 22, "raman_active": false, "kinetic_energy": "Li 66%, S 29%"}, {"frequency_cm-1": 234, "symmetry": "B3g", "relative_intensity": null, "raman_active": true, "kinetic_energy": "Li 62%, S 32%"}, {"frequency_cm-1": 248, "symmetry": "B1g", "relative_intensity": null, "raman_active": true, "kinetic_energy": "Li 63%, S 36%"}, {"frequency_cm-1": 253, "symmetry": "B3u (∥ a)", "relative_intensity": 0, "raman_active": false, "kinetic_energy": "S 61%, Li 34%", "motion": "bends BS₃ groups"}, {"frequency_cm-1": 263, "symmetry": "B2g", "relative_intensity": null, "raman_active": true, "kinetic_energy": "Li 74%, S 25%"}, {"frequency_cm-1": 266, "symmetry": "Au", "relative_intensity": null, "raman_active": false, "kinetic_energy": "Li 55%, S 44%"}, {"frequency_cm-1": 268, "symmetry": "B1u (∥ c)", "relative_intensity": 3, "raman_active": false, "kinetic_energy": "S 53%, Li 45%"}, {"frequency_cm-1": 272, "symmetry": "B2g", "relative_intensity": null, "raman_active": true, "kinetic_energy": "S 51%, Li 44%"}, {"frequency_cm-1": 277, "symmetry": "Au", "relative_intensity": null, "raman_active": false, "kinetic_energy": "Li 51%, S 48%"}, {"frequency_cm-1": 278, "symmetry": "Ag", "relative_intensity": null, "raman_active": true, "kinetic_energy": "S 73%, Li 24%", "motion": "bends BS₃ groups"}, {"frequency_cm-1": 278, "symmetry": "B1g", "relative_intensity": null, "raman_active": true, "kinetic_energy": "Li 73%, S 26%"}, {"frequency_cm-1": 278, "symmetry": "B3g", "relative_intensity": null, "raman_active": true, "kinetic_energy": "Li 51%, S 48%"}, {"frequency_cm-1": 285, "symmetry": "B2u (∥ b)", "relative_intensity": 0, "raman_active": false, "kinetic_energy": "Li 52%, S 46%"}, {"frequency_cm-1": 292, "symmetry": "B3g", "relative_intensity": null, "raman_active": true, "kinetic_energy": "Li 76%, S 23%"}, {"frequency_cm-1": 293, "symmetry": "B3u (∥ a)", "relative_intensity": 8, "raman_active": false, "kinetic_energy": "Li 69%, S 27%"}, {"frequency_cm-1": 304, "symmetry": "B2u (∥ b)", "relative_intensity": 2, "raman_active": false, "kinetic_energy": "Li 63%, S 37%"}, {"frequency_cm-1": 310, "symmetry": "Ag", "relative_intensity": null, "raman_active": true, "kinetic_energy": "Li 85%"}, {"frequency_cm-1": 315, "symmetry": "B2g", "relative_intensity": null, "raman_active": true, "kinetic_energy": "Li 92%"}, {"frequency_cm-1": 316, "symmetry": "B1u (∥ c)", "relative_intensity": 2, "raman_active": false, "kinetic_energy": "Li 91%"}, {"frequency_cm-1": 321, "symmetry": "Au", "relative_intensity": null, "raman_active": false, "kinetic_energy": "Li 96%"}, {"frequency_cm-1": 323, "symmetry": "B3u (∥ a)", "relative_intensity": 66, "raman_active": false, "kinetic_energy": "Li 80%"}, {"frequency_cm-1": 328, "symmetry": "B1u (∥ c)", "relative_intensity": 7, "raman_active": false, "kinetic_energy": "Li 73%, S 26%"}, {"frequency_cm-1": 329, "symmetry": "Ag", "relative_intensity": null, "raman_active": true, "kinetic_energy": "Li 86%"}, {"frequency_cm-1": 331, "symmetry": "B3u (∥ a)", "relative_intensity": 0, "raman_active": false, "kinetic_energy": "Li 90%"}, {"frequency_cm-1": 338, "symmetry": "B2g", "relative_intensity": null, "raman_active": true, "kinetic_energy": "Li 91%"}, {"frequency_cm-1": 341, "symmetry": "B2u (∥ b)", "relative_intensity": 0, "raman_active": false, "kinetic_energy": "Li 81%, S 19%"}, {"frequency_cm-1": 344, "symmetry": "B1u (∥ c)", "relative_intensity": 64, "raman_active": false, "kinetic_energy": "Li 81%, S 17%"}, {"frequency_cm-1": 347, "symmetry": "B1g", "relative_intensity": null, "raman_active": true, "kinetic_energy": "Li 66%, S 34%"}, {"frequency_cm-1": 348, "symmetry": "B3u (∥ a)", "relative_intensity": 5, "raman_active": false, "kinetic_energy": "Li 87%"}, {"frequency_cm-1": 348, "symmetry": "Au", "relative_intensity": null, "raman_active": false, "kinetic_energy": "Li 72%, S 27%"}, {"frequency_cm-1": 348, "symmetry": "B3g", "relative_intensity": null, "raman_active": true, "kinetic_energy": "Li 72%, S 28%"}, {"frequency_cm-1": 349, "symmetry": "Ag", "relative_intensity": null, "raman_active": true, "kinetic_energy": "Li 85%"}, {"frequency_cm-1": 360, "symmetry": "B2g", "relative_intensity": null, "raman_active": true, "kinetic_energy": "Li 76%, S 24%"}, {"frequency_cm-1": 362, "symmetry": "B2u (∥ b)", "relative_intensity": 97, "raman_active": false, "kinetic_energy": "Li 88%"}, {"frequency_cm-1": 368, "symmetry": "Ag", "relative_intensity": null, "raman_active": true, "kinetic_energy": "Li 84%"}, {"frequency_cm-1": 369, "symmetry": "B1g", "relative_intensity": null, "raman_active": true, "kinetic_energy": "Li 88%"}, {"frequency_cm-1": 378, "symmetry": "B1u (∥ c)", "relative_intensity": 0, "raman_active": false, "kinetic_energy": "Li 94%"}, {"frequency_cm-1": 382, "symmetry": "B3g", "relative_intensity": null, "raman_active": true, "kinetic_energy": "Li 94%"}, {"frequency_cm-1": 411, "symmetry": "B3u (∥ a)", "relative_intensity": 2, "raman_active": false, "kinetic_energy": "Li 71%, S 28%"}, {"frequency_cm-1": 413, "symmetry": "B2g", "relative_intensity": null, "raman_active": true, "kinetic_energy": "Li 75%, S 23%"}, {"frequency_cm-1": 446, "symmetry": "B1u (∥ c)", "relative_intensity": 0, "raman_active": false, "kinetic_energy": "S 94%", "motion": "stretches B–S symmetrically"}, {"frequency_cm-1": 446, "symmetry": "Ag", "relative_intensity": null, "raman_active": true, "kinetic_energy": "S 97%", "motion": "stretches B–S symmetrically"}, {"frequency_cm-1": 449, "symmetry": "B3u (∥ a)", "relative_intensity": 0, "raman_active": false, "kinetic_energy": "S 80%, Li 20%", "motion": "stretches B–S symmetrically"}, {"frequency_cm-1": 451, "symmetry": "B2g", "relative_intensity": null, "raman_active": true, "kinetic_energy": "S 78%, Li 21%", "motion": "stretches B–S symmetrically"}, {"frequency_cm-1": 476, "symmetry": "Ag", "relative_intensity": null, "raman_active": true, "kinetic_energy": "B 80%, S 16%", "motion": "bends BS₃ groups"}, {"frequency_cm-1": 478, "symmetry": "B1u (∥ c)", "relative_intensity": 2, "raman_active": false, "kinetic_energy": "B 83%", "motion": "bends BS₃ groups"}, {"frequency_cm-1": 480, "symmetry": "B2g", "relative_intensity": null, "raman_active": true, "kinetic_energy": "B 81%, S 15%", "motion": "bends BS₃ groups"}, {"frequency_cm-1": 483, "symmetry": "B3u (∥ a)", "relative_intensity": 7, "raman_active": false, "kinetic_energy": "B 77%, S 16%", "motion": "bends BS₃ groups"}, {"frequency_cm-1": 806, "symmetry": "Au", "relative_intensity": null, "raman_active": false, "kinetic_energy": "B 85%", "motion": "stretches B–S antisymmetrically"}, {"frequency_cm-1": 819, "symmetry": "B1u (∥ c)", "relative_intensity": 94, "raman_active": false, "kinetic_energy": "B 84%", "motion": "stretches B–S antisymmetrically"}, {"frequency_cm-1": 821, "symmetry": "Ag", "relative_intensity": null, "raman_active": true, "kinetic_energy": "B 84%", "motion": "stretches B–S antisymmetrically"}, {"frequency_cm-1": 822, "symmetry": "B2u (∥ b)", "relative_intensity": 100, "raman_active": false, "kinetic_energy": "B 84%", "motion": "stretches B–S antisymmetrically"}, {"frequency_cm-1": 830, "symmetry": "B3g", "relative_intensity": null, "raman_active": true, "kinetic_energy": "B 83%, S 15%", "motion": "stretches B–S antisymmetrically"}, {"frequency_cm-1": 831, "symmetry": "B2g", "relative_intensity": null, "raman_active": true, "kinetic_energy": "B 84%", "motion": "stretches B–S antisymmetrically"}, {"frequency_cm-1": 854, "symmetry": "B3u (∥ a)", "relative_intensity": 12, "raman_active": false, "kinetic_energy": "B 83%", "motion": "stretches B–S antisymmetrically"}, {"frequency_cm-1": 860, "symmetry": "B1g", "relative_intensity": null, "raman_active": true, "kinetic_energy": "B 83%, S 16%", "motion": "stretches B–S antisymmetrically"}]}, "ground_state": {"method": "r²SCAN", "program": "our DFT code", "energy_above_hull_meV_per_atom": 0, "magnetic_order": "none"}, "notes_on_the_results": {"notes": ["The second strongest line, at 362 cm⁻¹, is 97% as strong as the strongest, so a small error could make them change places.", "The Born charges, as means over directions and each element's atoms, are 1.04 for Li, 1.48 for B and −1.53 for S. A line's dipole needn't follow from the mean Born charges, since their principal values run from 0.72 to 1.40 for Li, from −0.24 to 2.34 for B and from −2.28 to −1.00 for S.", "The remaining notes are on the crystal's structure and ground state.", "Only estimates put some other structures of this formula higher, so one may still be lower. They rest partly on a stored DFT result in ABINIT's r²SCAN, shifted by a fit to the scale of our DFT code's r²SCAN, and partly on a structure that a learned potential relaxed, and DFT didn't."]}, "run_times": {"this_property": ["Our DFT code, r²SCAN DFPT Γ-point phonons, permittivity and Born charges with their ground state (28 atoms, 24 k-points, further k-points of its own for the field's response): 48 s on 16 vCPUs (AMD EPYC)."]}}